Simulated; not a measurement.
{"formula": "Nb2Fe3Ni", "space_group": "R-3m", "property": "magnetic moments under pressure", "method": {"name": "r²SCAN, from cells of slightly less and more volume with the shape and atoms relaxed, at 0 K", "program": "dft", "known_error": "In our tests of r²SCAN on three strongly magnetic metals, the net moment's fall with pressure was within 12% of the measured one in two of them, but three times too small in YFe₂, and in 29 crystals whose d ln m/d ln V was 1 or more, another meta-GGA found no magnetic order in half, and typically differed by a factor of two in the rest."}, "notes": ["The remaining notes are on the crystal's structure and ground state.", "r²SCAN puts the magnetic metals Cr, Fe and Co too low in energy beside many of their compounds, so one that has been made can seem unstable, most of all where that element is among its competing phases.", "r²SCAN can give a metal moments that are too large, or that the real one lacks, and can choose the wrong order."], "structure": {"cell": {"a": 4.795, "c": 12.018}, "sites": [["Nb", "6c", 0, 0, 0.3731], ["Fe", "9d", 0.5, 0, 0.5], ["Ni", "3a", 0, 0, 0]], "relaxed_in": "r²SCAN", "starting_structure": "a calculated one from the Alexandria database"}, "values": {"log_moment_slope_with_log_volume": 1.49, "hydrostatic_bulk_modulus_GPa": 180}, "ground_state": {"method": "r²SCAN", "program": "dft", "energy_above_hull_meV_per_atom": 25, "magnetic_order": "antiferromagnetic"}, "notes_on_the_results": {"notes": ["With 2% less and more volume (steps of 0.02 in ln V), and the shape and atoms relaxed, in the same magnetic order, the pressure changes by +3.76 and −3.42 GPa, which is a bulk modulus of 180 GPa. Each 1% of volume changes a by 0.37% and c by 0.27%.", "The integral of the spin density's size, which is 1.44 μB per atom, changes by −3.04% when squeezed and by +2.93% when stretched, so d ln m/d ln V is 1.49."]}, "run_times": {"this_property": ["r²SCAN relaxation in a fixed cell, 5 runs (12 atoms, 578 k-points, spin-polarised): from 23 s (1 step) to 42 s (3 steps) on 16 vCPUs (AMD EPYC), summing to 2.4 min."]}}